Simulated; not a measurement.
{"formula": "KCeSeS", "space_group": "R3m", "property": "Bader charges", "method": {"name": "r²SCAN+rVV10, with Bader's analysis of the density", "program": "our DFT code", "known_error": "In our tests on over 100 crystals, our DFT code's and VASP's mean charges of an element differed by 0.01 e in the median, and by about 0.3 e at most, in perchlorates, where our DFT code's match a calculation with all the electrons."}, "notes": ["A Bader charge is not an oxidation state: in a salt it's usually smaller, and in an alloy it also counts how the atoms share the space.", "Our own script averages the atoms' charges, and gives any maximum of the density on a bond between two like atoms of a non-metal or metalloid to those atoms.", "The remaining notes are on the crystal's structure and ground state.", "r²SCAN leaves the 4f electron of trivalent Ce at the Fermi level, which can make an insulator a metal. A partly filled 4f shell has several states in r²SCAN, and a calculation can end in one that is up to 0.1 eV per atom above the lowest.", "r²SCAN+rVV10 can choose the wrong magnetic order, or give one to a crystal that really has none."], "caution": "The crystal's structure or ground state is in some doubt; see the notes after the results.", "structure": {"cell": {"a": 4.253, "c": 22.896}, "sites": [["K", "3a", 0, 0, 0], ["Ce", "3a", 0, 0, 0.1649], ["Se", "3a", 0, 0, 0.572], ["S", "3a", 0, 0, 0.7657]], "relaxed_in": "r²SCAN+rVV10", "starting_structure": "a calculated one from the Alexandria database"}, "values": {"mean_charges_e": {"K": 0.81, "Ce": 1.84, "Se": -1.3, "S": -1.35}, "mean_basin_volumes_Å3": {"K": 22.2, "Ce": 20.9, "Se": 39.0, "S": 36.4}}, "ground_state": {"method": "r²SCAN+rVV10", "program": "our DFT code", "energy_above_hull_meV_per_atom": 45, "magnetic_order": "ferromagnetic", "kind_of_order_is_decided_in_this_method": false}, "notes_on_the_results": {"notes": ["The remaining notes are on the crystal's structure and ground state.", "The magnetic order is undecided, since the lowest states are too close to rank with confidence.", "Beside the open 4f shell of trivalent Ce, the gap in r²SCAN+rVV10 usually opens at the 4f levels, and one of this size was typically a third of HSE06's in our tests."]}, "run_times": {"this_property": ["Our DFT code, r²SCAN+rVV10 single point with Bader charges (4 atoms, 392 k-points, spin-polarised): 72 s on 4 vCPUs (Intel Xeon)."]}}